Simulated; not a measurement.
{"formula": "Rb4AsCl", "space_group": "I4_1/amd", "property": "spin–orbit splittings at the band edges", "method": {"name": "r²SCAN with spin–orbit coupling", "program": "dft", "known_error": "In our tests on 11 semiconductors with no atom heavier than tellurium, r²SCAN's split-off energies were typically 5% under the measured ones (in Carrier and Wei, arXiv:cond-mat/0403409), while its gaps are usually too narrow, and its spin splittings have had only one test against measurement (Sakano et al., arXiv:1205.3005)."}, "notes": ["The bands, and so the gap, were made self-consistent with spin–orbit coupling, with no atom moved.", "The crystal has an inversion, which with time reversal keeps every level twofold, so no band's spins are split.", "Coordinates of k are in the reciprocal axes of the conventional cell."], "caution": "The crystal's structure or ground state is in some doubt; see the notes after the results.", "structure": {"origin_choice": 2, "cell": {"a": 7.951, "c": 16.263}, "sites": [["Rb", "16f", 0.2458, 0, 0], ["As", "4a", 0, 0.75, 0.125], ["Cl", "4b", 0, 0.25, 0.375]], "relaxed_in": "r²SCAN+rVV10", "starting_structure": "a calculated one from the Alexandria database"}, "values": {"r²SCAN_gap_without_the_coupling_eV": 0.3, "r²SCAN_gap_with_the_coupling_eV": 0.3, "valence_top_at": "near k = (0.06, 0.01, 0.99)", "conduction_bottom_at": "Γ", "valence_spin_splitting_meV": 0, "valence_spin_splitting_coefficient_α_eV_Å": 0, "conduction_spin_splitting_meV": 0, "conduction_spin_splitting_coefficient_α_eV_Å": 0}, "ground_state": {"method": "r²SCAN+rVV10", "program": "dft", "energy_above_hull_meV_per_atom": 39, "magnetic_order": "none"}, "notes_on_the_results": {"notes": ["Without the coupling, neither edge is a threefold level that lies clear of the other bands, so no split-off energy is given.", "The remaining notes are on the crystal's structure and ground state.", "The crystal's relaxation began in space group C2/c with 12 atoms in the primitive cell, and ended within 0.03 Å of the higher symmetry of space group I4_1/amd.", "In r²SCAN+rVV10, a gap as narrow as this crystal's is often half the real one, or less."]}, "run_times": {"this_property": ["r²SCAN single point, 2 runs (12 atoms): 11 s (16 k-points) and 17 s (75 k-points) on 4 vCPUs (Intel Xeon).", "r²SCAN single point with band energies, 2 runs (12 atoms, 48 k-points): 8 s (bands at 40 k-points) and 19 s (bands at 110 k-points) on 16 vCPUs.", "r²SCAN+SOC single point with band energies (12 atoms, 32 k-points, with a search for the band edges over many further k-points): 21 s on 16 vCPUs (Intel Xeon).", "Together these used 15 vCPU-minutes."]}}